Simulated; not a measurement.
{"formula": "Cs4CaZn3F12", "space_group": "R-3m", "property": "band gap", "method": {"name": "HSE06, without phonons or spin–orbit coupling, but for the values that name the coupling", "program": "dft"}, "notes": ["Coordinates of k are in the reciprocal axes of the conventional cell."], "values": {"band_gap_eV": 7.66, "gap_type": "direct", "valence_top_at": "Γ", "conduction_bottom_at": "Γ", "least_direct_gap_eV": 7.66, "band_gap_with_spin_orbit_eV": 7.64}, "structure": {"cell": {"a": 6.254, "c": 30.236}, "sites": [["Cs", "6c", 0, 0, 0.1312], ["Cs", "6c", 0, 0, 0.284], ["Ca", "3a", 0, 0, 0], ["Zn", "3b", 0, 0, 0.5], ["Zn", "6c", 0, 0, 0.4087], ["F", "18h", 0.1423, 0.8577, 0.4562], ["F", "18h", 0.1595, 0.8405, 0.625]], "relaxed_in": "r²SCAN", "starting_structure": "a guess, made by putting other elements into another crystal's structure, and relaxing or resizing it with learned potentials"}, "ground_state": {"method": "r²SCAN", "program": "dft", "energy_above_hull_meV_per_atom": 0, "band_gap_eV": 6.08, "magnetic_order": "none"}, "notes_on_the_results": {"notes": ["The valence bands are as high at the zone-boundary point k = (0.5, 0, 0.5), to within 0.01 eV.", "The gap with spin–orbit coupling is HSE06's, less the 0.02 eV that the coupling takes from the gap in r²SCAN on this structure."], "on_the_method": {"known_error": "In our tests on 19 halides to which it gave over 6 eV, HSE06 was 2 eV narrower than the measured gap on average."}}, "run_times": {"this_property": ["HSE06 single point with band energies (20 atoms, 25 k-points, bands at 3 k-points): 29 s on 16 vCPUs (Intel Xeon).", "r²SCAN+SOC single point with band energies (20 atoms, 32 k-points, with a search for the band edges over many further k-points): 13 s on 16 vCPUs (Intel Xeon).", "Together these used 11 vCPU-minutes.", "Of these, the runs added for a study of the band edges with spin–orbit coupling (methods run: r²SCAN+SOC) used 3.5 vCPU-minutes.", "A calculation may also rest on runs that weren't added for it."]}}